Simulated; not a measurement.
{"conductor": "NiSi2 (fluorite)", "space_group": "Fm-3m (225)", "shape": "a free-standing (100) film with both faces ending in Si", "atoms_in_the_bare_cut's_repeat": "Ni4Si10", "nominal_thickness_nm_at_r²SCAN's_lattice": 1.26, "series": ["The (100) films of NiSi2 (fluorite) with both faces ending in Si", "Conductors' bare films of about 1.15 nm in thickness"], "about": "The ballistic conductance counts the channels that are open along the current, with the atoms at rest. It's the most that this perfect periodic structure could pass, with ideal contacts, and isn't a resistivity: a real line conducts far less once it's longer than a mean free path, and roughness can scatter its surface's states most.", "method": "Plane-wave PAW DFT in VASP, in r²SCAN, PBEsol and RPBE, at 450 eV, with the datasets Si and Ni, about 15 Å of vacuum and no dipole correction. The structure is r²SCAN's, and in PBEsol and RPBE it's scaled evenly to that method's own bulk volume, without being relaxed again. The self-consistent run, which gives the work function, has a Gaussian smearing of 0.06 eV, and k-points that span 60 Å or more. In its fixed potential we took the bands and their slopes at 237 k-points in r²SCAN, on a mesh that is 2 times as fine near the Fermi level. Our own script then continued each level linearly across its cell of that mesh, found the chemical potential at 300 K, and averaged the number of open channels over the electrons' energies. The bulk's values are calculated likewise, along the same direction. The nominal thickness is that of a layer that holds the conductor's atoms at the bulk's mean volume for an atom. The excess energy is at 0 K, over as much of the bulk crystal as its atoms make, with the rest as diamond Si. That is a lower bound, as the conductor may form a richer compound before it can stand beside that element. 1 fΩ m² is 10⁻¹⁵ Ω m², and one quantum is 77.5 µS.", "structure_found_by": "It's a flat cut through the crystal. It keeps r²SCAN's bulk lattice along its plane, in the shortest repeat. PBEsol relaxed all its atoms, both as cut and from a shaken start with no symmetry. The shaken one ended no lower, to within 6 meV, so r²SCAN then relaxed the other. Longer repeats and other packings weren't searched, so it needn't be the lowest form, and a real film might reconstruct or break up. r²SCAN's relaxation has 0.1 eV of smearing, and k-points that span 40 Å or more. With those it also tried a start with parallel moments and one with mixed signs. No moment of 0.1 μB stayed that lowers the cell by 3 meV, so the final runs start with no spin.", "tests": "Our sums gave free electrons' exact conductance within 1% in one, two and three dimensions, but they can miscount at a node or a small gap, usually upwards, unless the mesh there is very fine. Several metals' bulk conductances are within about 1% of those that a second code, our DFT code, gave by another method, and CoSi's and CuAl2's within 3%. A finer mesh moved most tested bulks' by at most about 1%. In seven films, of Cu, Ru, Mo, NiAl, MoP, CoSi and NbAs, a cutoff of 600 eV, 5 Å more vacuum, denser k-points or a finer mesh for the bands moved r²SCAN's conductance by at most 1.1%, its excess energy by 0.4% and its work function by 0.03 eV (0.7%). ", "lab_check": "The conductance hasn't been checked against measurements. The work functions missed our check, on 24 clean faces of ten elements, in films of 1.5 nm or more, against Derry, Kern and Worth's recommended values (as arXiv:1902.07811 quotes them). On average r²SCAN's were 0.28 eV (5.9%) off, PBEsol's 0.20 eV (4.2%) and RPBE's 0.41 eV (8.7%), mostly too low, where our mark was 5%. Their changes between faces were 38 to 43% off, against a mark of 35%, though about 89% had the right sign.", "results": {"r²SCAN": {"ballistic_conductance_along": {"[011]": {"in_quanta_of_2e2_over_h_per_nm_of_width": 11.7, "per_area_of_the_cross_section_per_fOhm_m2": 0.723, "the_bulk's_per_fOhm_m2": 0.551, "over_the_bulk's": 1.31, "quanta_with_the_chemical_potential_shifted_by_eV": {"-0.2": 11.1, "-0.1": 10.8, "+0.1": 11.7, "+0.2": 11.3}, "conductivity_over_the_bulk's_if_all_states_had_one_lifetime": 1.45}, "[001]": {"in_quanta_of_2e2_over_h_per_nm_of_width": 11.8, "per_area_of_the_cross_section_per_fOhm_m2": 0.726, "the_bulk's_per_fOhm_m2": 0.522, "over_the_bulk's": 1.39, "quanta_with_the_chemical_potential_shifted_by_eV": {"-0.2": 11.9, "-0.1": 11.3, "+0.1": 11.5, "+0.2": 10.9}, "conductivity_over_the_bulk's_if_all_states_had_one_lifetime": 1.45}}, "density_of_states_at_the_chemical_potential_per_eV_and_atom_of_the_conductor": 0.332, "the_bulk's_density_of_states": 0.272, "work_function_eV": 4.83, "excess_energy_eV_per_atom": 0.213, "excess_energy_per_nominal_surface_J_m2": 1.65}, "PBEsol": {"lengths_scaled_by": 1.0016, "ballistic_conductance_along": {"[011]": {"in_quanta_of_2e2_over_h_per_nm_of_width": 12.2, "per_area_of_the_cross_section_per_fOhm_m2": 0.752, "the_bulk's_per_fOhm_m2": 0.584, "over_the_bulk's": 1.29, "quanta_with_the_chemical_potential_shifted_by_eV": {"-0.2": 11.5, "-0.1": 11.7, "+0.1": 12.1, "+0.2": 12.1}, "conductivity_over_the_bulk's_if_all_states_had_one_lifetime": 1.36}, "[001]": {"in_quanta_of_2e2_over_h_per_nm_of_width": 12.3, "per_area_of_the_cross_section_per_fOhm_m2": 0.76, "the_bulk's_per_fOhm_m2": 0.552, "over_the_bulk's": 1.38, "quanta_with_the_chemical_potential_shifted_by_eV": {"-0.2": 12.3, "-0.1": 12.3, "+0.1": 11.9, "+0.2": 11.6}, "conductivity_over_the_bulk's_if_all_states_had_one_lifetime": 1.36}}, "density_of_states_at_the_chemical_potential_per_eV_and_atom_of_the_conductor": 0.366, "the_bulk's_density_of_states": 0.29, "work_function_eV": 4.76, "excess_energy_eV_per_atom": 0.191, "excess_energy_per_nominal_surface_J_m2": 1.47}, "RPBE": {"lengths_scaled_by": 1.0172, "ballistic_conductance_along": {"[011]": {"in_quanta_of_2e2_over_h_per_nm_of_width": 12.7, "per_area_of_the_cross_section_per_fOhm_m2": 0.769, "the_bulk's_per_fOhm_m2": 0.595, "over_the_bulk's": 1.29, "quanta_with_the_chemical_potential_shifted_by_eV": {"-0.2": 11.5, "-0.1": 12.0, "+0.1": 12.4, "+0.2": 12.1}, "conductivity_over_the_bulk's_if_all_states_had_one_lifetime": 1.33}, "[001]": {"in_quanta_of_2e2_over_h_per_nm_of_width": 12.9, "per_area_of_the_cross_section_per_fOhm_m2": 0.781, "the_bulk's_per_fOhm_m2": 0.569, "over_the_bulk's": 1.37, "quanta_with_the_chemical_potential_shifted_by_eV": {"-0.2": 12.4, "-0.1": 12.6, "+0.1": 12.2, "+0.2": 11.7}, "conductivity_over_the_bulk's_if_all_states_had_one_lifetime": 1.33}}, "density_of_states_at_the_chemical_potential_per_eV_and_atom_of_the_conductor": 0.4, "the_bulk's_density_of_states": 0.3, "work_function_eV": 4.63, "excess_energy_eV_per_atom": 0.176, "excess_energy_per_nominal_surface_J_m2": 1.32}}, "agreement_on_the_conductance_per_area": {"[011]": {"range_across_methods_as_percent_of_their_mean": 6, "it_is": "above the bulk's in every method"}, "[001]": {"range_across_methods_as_percent_of_their_mean": 7, "it_is": "above the bulk's in every method"}}, "inside_the_film": {"about": "In r²SCAN. The shares of the conductance along [011] weigh each state by its projections on the atoms' spheres, which favour d orbitals.", "layers": 9, "spacings_of_the_top_layers_in_the_bulk_and_here_A": [[1.346, 1.489], [1.346, 1.244], [1.346, 1.342]], "percent_of_the_conductance_by_layer_from_the_top": [["Si2", 16.9], ["Ni", 14.7], ["Si2", 5.4], ["Ni", 10.2], ["Si2", 5.7], ["Ni", 10.2], ["Si2", 5.4], ["Ni", 14.7], ["Si2", 16.9]]}, "structure_in_r²SCAN": {"repeat_A": [[3.8064, 0.0, 0.0], [0.0, 3.8064, 0.0]], "currents'_directions": {"[011]": [1.0, 0.0, 0.0], "[001]": [0.707, 0.707, 0.0]}, "atoms_A": [["Si", 3.806, 1.903, 7.506], ["Si", 1.903, 0.0, 7.506], ["Ni", 1.903, 1.903, 8.994], ["Si", 1.903, 0.0, 10.239], ["Si", 3.806, 1.903, 10.239], ["Ni", 3.806, 0.0, 11.581], ["Si", 3.806, 1.903, 12.9], ["Si", 1.903, 0.0, 12.9], ["Ni", 1.903, 1.903, 14.219], ["Si", 1.903, 0.0, 15.561], ["Si", 3.806, 1.903, 15.561], ["Ni", 3.806, 0.0, 16.806], ["Si", 3.806, 1.903, 18.294], ["Si", 1.903, 0.0, 18.294]]}, "run_times": ["r²SCAN relaxation of a bulk crystal, in VASP, 4 runs (2 to 3 atoms): 14 to 37 s each on 16 vCPUs (AMD EPYC, Intel Xeon).", "r²SCAN bands of a bulk crystal, in VASP (3 atoms): 272 s on 32 vCPUs (AMD EPYC).", "PBEsol relaxation of a bulk crystal, in VASP, 4 runs (2 to 3 atoms): 5 to 131 s each on 16 vCPUs (AMD EPYC, Intel Xeon).", "PBEsol bands of a bulk crystal, in VASP (3 atoms): 109 s on 32 vCPUs (AMD EPYC).", "RPBE relaxation of a bulk crystal, in VASP, 4 runs (2 to 3 atoms): 10 to 18 s each on 16 vCPUs (AMD EPYC, Intel Xeon).", "RPBE bands of a bulk crystal, in VASP (3 atoms): 127 s on 32 vCPUs (AMD EPYC).", "PBEsol relaxation of a film, in VASP, 2 runs (14 atoms): 113 to 254 s each on 16 vCPUs (AMD EPYC, Intel Xeon).", "r²SCAN relaxation of a film, in VASP (14 atoms): 251 s on 16 vCPUs (AMD EPYC).", "r²SCAN single point of a film, in VASP, 2 runs (14 atoms): 303 to 849 s each on 16 vCPUs (AMD EPYC, Intel Xeon).", "r²SCAN bands of a film, in VASP (14 atoms): 1,535 s on 16 vCPUs (AMD EPYC).", "r²SCAN single point of a bulk crystal, in VASP, 2 runs (2 to 3 atoms): 27 to 56 s each on 16 vCPUs (AMD EPYC, Intel Xeon).", "PBEsol bands of a film, in VASP (14 atoms): 807 s on 16 vCPUs (AMD EPYC).", "PBEsol single point of a bulk crystal, in VASP, 2 runs (2 to 3 atoms): 9 to 50 s each on 16 vCPUs (AMD EPYC, Intel Xeon).", "RPBE bands of a film, in VASP (14 atoms): 918 s on 16 vCPUs (Intel Xeon).", "RPBE single point of a bulk crystal, in VASP, 2 runs (2 to 3 atoms): 9 to 28 s each on 16 vCPUs (AMD EPYC, Intel Xeon)."]}